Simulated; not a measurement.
{"formula": "C12H14N4O4Zn", "space_group": "C2/c", "property": "refractive index and optical absorption", "method": {"name": "r²SCAN+rVV10 by independent particles, moved to HSE06's gap, without excitons, local fields, phonons or spin–orbit coupling", "program": "dft", "known_error": "In our tests on 54 crystals with direct gaps over 1.2 eV, it missed the refractive index measured below the gap by 3% on average, while Abbe numbers were about a quarter too high, and absorption near the edge was often only half the measured."}, "notes": ["Local fields would lower the index and the absorption most for light polarised perpendicular to its layers. In our tests on four layered semiconductors, that index less the one within the layers was 0.2 to 0.6 too high, so a large birefringence may be half the real one, and a small one many times too small or of the wrong sign.", "Coordinates of k are in the reciprocal axes of the conventional cell.", "The remaining notes are on the crystal's structure and ground state.", "The gap in r²SCAN+rVV10 is typically 20 to 30% too narrow, by our tests."], "structure": {"cell": {"a": 10.841, "b": 13.376, "c": 9.413, "beta": 92.85}, "sites": [["Zn", "4e", 0, 0.1047, 0.25], ["C", "8f", 0.0593, 0.0288, 0.5268], ["C", "8f", 0.0628, 0.4879, 0.4715], ["C", "8f", 0.0851, 0.2606, 0.0464], ["C", "8f", 0.131, 0.42, 0.9217], ["C", "8f", 0.1968, 0.2766, 0.241], ["C", "8f", 0.2199, 0.3585, 0.1591], ["O", "8f", 0.0995, 0.0107, 0.651], ["O", "8f", 0.106, 0.0887, 0.4416], ["N", "8f", 0.1126, 0.2158, 0.1691], ["N", "8f", 0.1484, 0.3467, 0.0355], ["H", "8f", 0.0196, 0.2339, 0.9651], ["H", "8f", 0.0531, 0.4365, 0.3811], ["H", "8f", 0.0783, 0.3824, 0.8353], ["H", "8f", 0.1215, 0.4494, 0.5526], ["H", "8f", 0.2208, 0.4403, 0.8833], ["H", "8f", 0.2207, 0.0779, 0.8209], ["H", "8f", 0.2341, 0.2581, 0.3461]], "relaxed_in": "r²SCAN+rVV10", "starting_structure": "a measured one from the Crystallography Open Database"}, "values": {"refractive_index_at_long_wavelengths": 1.63, "electronic_permittivity": 2.66, "refractive_index_at_589_nm": 1.65, "refractive_index_at_589_nm_by_polarisation": {"at 19° from a": 1.56, "along b": 1.66, "at 22° from c": 1.73}, "birefringence_at_long_wavelengths": 0.154, "birefringence_at_589_nm": 0.164, "abbe_number": 42, "onset_of_direct_absorption_at_1_per_μm_eV": 5.09, "onset_above_band_gap_eV": 0.41, "onset_of_direct_absorption_at_10_per_μm_eV": 6.04, "direct_absorption_at_589_nm_per_μm": 0, "efficiency_of_an_ideal_solar_cell_0.5_μm_thick_by_direct_absorption_percent": 0.0}, "ground_state": {"method": "r²SCAN+rVV10", "program": "dft", "energy_above_hull_meV_per_atom": 168, "magnetic_order": "none"}, "notes_on_the_results": {"notes": ["Every transition is moved up by 1.10 eV, which makes the least direct gap 4.71 eV, as in HSE06. The band gap in HSE06 is 4.68 eV, and without phonons nothing is absorbed between the two.", "The transition across r²SCAN+rVV10's least direct gap, at the zone-boundary point k = (0, 1, 0), is forbidden or nearly so: its Kane energy 2|p|²/m is under 0.01 eV. The first transition at that point whose mean Kane energy is 1 eV or more lies 1.56 eV higher.", "Direct absorption that is under 1 per μm, but can still matter in a thick piece, begins at the least direct gap of 4.71 eV.", "Some polarisation reaches 1 per μm at 4.83 eV, and each has done so by 5.13 eV. But they don't all reach it at once until 5.96 eV.", "Up to 12 eV, the mean ε₂, smoothed by 0.1 eV, has peaks of 2.9 at 6.6 eV, 2.3 at 7.3 eV, 1.5 at 9.4 eV and 1.5 at 10.3 eV.", "The onsets share the error of HSE06's gap. In our tests on crystals other than halides to which it gave 4 to 6 eV, HSE06 missed 14 measured band gaps by 0.4 eV on average, nearly always too narrow, and 28 edges of absorption by as much, either way."]}, "run_times": {"this_property": ["HSE06 single point with band energies (70 atoms, 8 k-points, bands at 4 k-points): 49 s on 16 vCPUs (AMD EPYC).", "r²SCAN+rVV10 single point with independent-particle optics (70 atoms, 30 k-points, 285 bands, k·p interpolation between the k-points): 56 s on 16 vCPUs (AMD EPYC).", "r²SCAN+rVV10 single point with independent-particle optics (70 atoms, 30 k-points, 1 k-point for the optics, 105 empty bands): 39 s on 16 vCPUs (AMD EPYC).", "Together these used 38 vCPU-minutes."]}}